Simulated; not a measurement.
{"material": "amorphous As₂₄Ge₁₃Te₆₃", "family": "selector and phase-change alloys", "design": {"base": "Te", "second": "As", "second_percent": 24, "third": "Ge", "third_percent": 13, "fourth": null, "fourth_percent": 0}, "nominal_atomic_percent": {"As": 24.0, "Ge": 13.0, "Te": 63.0}, "method": "One cell of this glass, which learned potentials quenched from the melt and DFT then relaxed. One cell's values scatter about the glass's. The melts were cooled under a load, which was chosen to bring six trial glasses near their measured densities. So fast a quench leaves more disorder than a real glass has, and the composition may really crystallise or unmix. VASP then calculated the cells in r²SCAN+rVV10 at one k-point, without spin. A cell counts as relaxed if no force is over 0.15 eV/Å. A learned potential proposes how the ions follow a strain or a field, and directions in which it slides are pinned. That can leave one cell's modulus a fifth too high. The moduli are Voigt's averages, an upper bound. Neighbours are counted within 0.4 Å of the sum of their covalent radii but not across four-membered rings, and their means are over the atoms. The mean bond length averages each kind of bond's median. The formation energy is from the elements' crystals and molecules, whose runs had their own cutoff and k-meshes, with no correction. The electrons' responses are plain r²SCAN's. The spectrum is of independent electrons on a finer mesh, with the empty bands raised by HSE06's shift. Tauc's line is fitted where α is 100,000 to 400,000 per cm. The index is at 1550 nm, from that spectrum alone. The index leaves out the defects' absorption, below the Tauc gap or under 0.25 eV in r²SCAN. A nearly gapless cell's index can be a fifth from the others'.", "check_against_measurements": {"summary": "Against measurements on chalcogenide films and glasses, this method's mean error, and its root-mean-square error in a change, were: density 3% low and 4% (32 cases, and 1 with no value); Young's modulus 14% low and 20% (32 cases); index 7% high and 11% (18 cases); dielectric constant κ 4% high and 24% (8 cases, and 2 with no value); Tauc gap 22% low and 29% (27 cases). Over amorphous materials of all sorts, they were 1% high and 2% for 50 bond lengths, and 1% high and 13% for 53 coordination numbers. Between like materials the Tauc gap did no better than predicting no change. There were too few cases to judge dielectric constant κ. No formation energy or thermal conductivity was compared.", "properties": {"density": {"bar": "met", "least_change_taken_as_resolved": "10%"}, "Young's modulus": {"bar": "missed, with an error in a change of 20%, against a bar of 13% and 44% for predicting no change", "least_change_taken_as_resolved": "22%"}, "refractive index": {"bar": "missed, with an error in a change of 11%, against a bar of 3.5% and 22% for predicting no change", "least_change_taken_as_resolved": "13%"}, "mean bond length": {"bar": "missed, with an error in a change of 2.7% among films, against a bar of 2% and 22% for predicting no change", "least_change_taken_as_resolved": "4%"}, "mean coordination number": {"bar": "missed, with an error in a change of 13% (15% among films), against a bar of 10% and 69% for predicting no change", "least_change_taken_as_resolved": "17%"}}, "failed": {"Tauc gap, between like materials": "an error in a change of 29%, against a bar of 9% and 24% for predicting no change"}}, "atoms_in_the_cell": {"As": 24, "Ge": 13, "Te": 63}, "density_g_per_cm3": 5.398, "youngs_modulus_gpa": 19.264, "mean_coordination": 2.58, "mean_bond_length_angstrom": 2.651, "formation_energy_ev_per_atom": 0.081, "bulk_modulus_gpa": 16.424, "shear_modulus_gpa": 7.384, "failures": [], "structure_from_the_learned_potential": {"cubic_cell_side_angstrom": 14.849, "positions_angstrom": {"As": [[4.764, 12.624, 14.235], [5.632, 5.492, 10.005], [4.267, 9.604, 6.389], [6.544, 7.455, 13.261], [3.084, 1.364, 3.213], [9.372, 14.712, 4.383], [3.94, 14.657, 4.928], [5.351, 7.88, 9.346], [10.544, 8.379, 0.423], [10.317, 9.883, 11.608], [1.543, 13.1, 12.488], [2.806, 9.071, 12.343], [7.812, 8.234, 9.358], [4.878, 1.068, 1.493], [9.134, 3.804, 0.156], [6.231, 4.455, 7.816], [12.498, 5.655, 9.254], [3.431, 9.447, 14.743], [11.213, 13.564, 10.577], [12.649, 14.002, 6.425], [8.857, 1.635, 10.305], [4.699, 13.178, 7.946], [4.457, 10.814, 4.249], [2.24, 10.71, 7.343]], "Ge": [[0.331, 5.362, 6.723], [14.827, 2.187, 1.742], [4.641, 6.317, 14.371], [9.611, 6.979, 2.235], [5.163, 8.78, 11.64], [14.683, 7.801, 7.066], [8.289, 10.697, 12.897], [13.721, 3.522, 13.235], [12.705, 8.694, 1.583], [8.255, 7.135, 7.208], [5.816, 0.082, 9.272], [13.444, 12.751, 9.792], [4.511, 2.537, 7.365]], "Te": [[14.667, 2.082, 4.357], [5.708, 13.462, 1.727], [12.557, 2.663, 0.546], [13.005, 4.05, 7.239], [8.565, 1.314, 1.002], [10.703, 0.592, 8.741], [2.875, 7.679, 5.261], [4.309, 3.411, 4.299], [4.208, 6.876, 2.023], [14.352, 14.341, 13.64], [6.691, 12.039, 4.931], [7.539, 14.374, 11.143], [12.154, 10.185, 3.668], [6.667, 2.068, 3.147], [8.201, 5.938, 10.706], [12.643, 2.423, 11.099], [0.804, 14.29, 9.992], [3.675, 14.665, 12.941], [2.168, 4.874, 8.481], [13.751, 14.019, 4.056], [10.865, 14.394, 2.188], [11.821, 11.541, 13.002], [7.067, 9.442, 0.007], [4.433, 2.07, 10.125], [1.434, 8.743, 8.894], [10.392, 11.679, 1.778], [11.428, 5.672, 3.637], [8.873, 3.955, 5.132], [6.81, 11.6, 7.653], [13.715, 6.219, 13.248], [13.714, 11.811, 7.389], [2.374, 11.809, 0.206], [1.642, 8.216, 1.315], [0.73, 14.576, 1.246], [10.199, 1.794, 12.581], [13.99, 10.732, 11.351], [4.964, 3.737, 14.282], [9.838, 8.626, 5.775], [1.423, 2.971, 13.139], [6.285, 11.145, 11.25], [2.638, 6.49, 12.627], [9.04, 12.873, 14.055], [10.848, 2.022, 4.803], [7.652, 5.413, 1.587], [1.163, 4.759, 4.366], [10.052, 11.451, 9.525], [6.142, 6.28, 5.903], [2.511, 0.755, 6.888], [3.323, 11.667, 9.571], [8.16, 8.695, 3.6], [9.233, 4.762, 7.93], [0.431, 9.016, 4.849], [0.569, 2.222, 10.067], [14.369, 9.808, 14.838], [10.391, 12.789, 5.841], [7.42, 3.384, 13.024], [12.309, 8.047, 8.125], [2.432, 12.592, 4.39], [13.611, 6.327, 2.08], [6.821, 1.05, 7.082], [0.125, 5.757, 10.394], [10.959, 6.542, 13.441], [1.718, 3.938, 0.964]]}}, "structure_relaxed_by_dft": {"cubic_cell_side_angstrom": 14.913, "positions_angstrom": {"As": [[4.543, 12.541, 14.26], [5.813, 5.634, 10.226], [4.374, 9.666, 6.474], [6.732, 7.594, 13.368], [3.049, 1.235, 3.266], [9.543, 14.696, 4.238], [4.016, 14.715, 5.059], [5.432, 7.984, 9.481], [10.578, 8.367, 0.447], [10.413, 9.947, 11.82], [1.363, 13.09, 12.588], [2.965, 9.191, 12.512], [7.873, 8.388, 9.364], [4.76, 1.028, 1.441], [9.133, 3.877, 0.031], [6.226, 4.451, 7.989], [12.679, 5.514, 9.258], [3.384, 9.513, 0.075], [11.249, 13.59, 10.712], [12.554, 13.99, 6.387], [8.93, 1.647, 10.36], [4.665, 13.304, 8.084], [4.549, 10.861, 4.298], [2.311, 10.75, 7.442]], "Ge": [[0.475, 5.467, 6.678], [14.911, 2.296, 1.555], [4.773, 6.354, 14.332], [9.575, 6.945, 2.22], [5.34, 8.936, 11.795], [14.789, 7.872, 7.149], [8.423, 10.852, 13.116], [13.759, 3.521, 13.172], [12.732, 8.651, 1.63], [8.219, 7.145, 7.249], [5.765, 0.16, 9.401], [13.507, 12.826, 9.873], [4.252, 2.629, 7.616]], "Te": [[14.72, 2.415, 4.194], [5.716, 13.525, 1.469], [12.59, 2.633, 0.434], [13.251, 4.047, 7.15], [8.662, 1.499, 1.181], [10.658, 0.45, 8.77], [2.935, 7.855, 5.201], [4.076, 3.522, 4.019], [4.234, 6.909, 1.898], [14.252, 14.364, 13.752], [6.683, 12.252, 4.966], [7.502, 14.557, 11.27], [12.209, 10.176, 3.715], [6.658, 1.822, 3.077], [8.395, 6.124, 10.766], [12.685, 2.351, 11.063], [0.857, 14.316, 10.043], [3.589, 14.591, 12.895], [2.353, 4.857, 8.359], [13.695, 13.991, 3.916], [11.43, 14.207, 2.285], [11.953, 11.678, 13.089], [7.106, 9.603, 0.111], [4.328, 2.124, 10.285], [1.517, 8.757, 8.971], [10.432, 11.557, 1.948], [11.3, 5.566, 3.644], [8.781, 3.868, 5.193], [6.83, 11.786, 7.688], [13.78, 6.202, 13.205], [13.713, 11.877, 7.429], [2.156, 11.852, 0.288], [1.56, 8.104, 1.225], [0.82, 14.736, 1.17], [10.276, 1.806, 12.638], [14.08, 10.764, 11.389], [5.061, 3.775, 14.22], [9.799, 8.604, 5.797], [1.39, 2.911, 13.031], [6.5, 11.261, 11.371], [2.767, 6.608, 12.629], [9.232, 13.046, 14.215], [10.828, 1.967, 5.024], [7.592, 5.456, 1.438], [1.311, 4.786, 4.195], [10.092, 11.476, 9.689], [6.139, 6.232, 5.959], [2.422, 0.723, 6.918], [3.377, 11.682, 9.678], [8.131, 8.672, 3.633], [9.137, 4.7, 8.014], [0.447, 9.144, 4.937], [0.568, 2.213, 10.137], [14.366, 9.743, 14.897], [10.305, 12.8, 5.843], [7.477, 3.472, 12.907], [12.417, 7.962, 8.242], [2.55, 12.663, 4.382], [13.566, 6.263, 2.168], [6.707, 1.189, 7.216], [0.225, 5.693, 10.314], [11.039, 6.551, 13.485], [1.693, 4.06, 0.783]]}}, "run_times": ["melt and quench on a learned NEP in LAMMPS, and an anneal on PET-MAD-S 1.6, 6 runs (100 atoms): 1,277 to 1,502 s each on 4 vCPUs (AMD EPYC).", "r²SCAN+rVV10 relaxation in VASP, 6 runs (100 atoms): 894 to 2,754 s each on 16 vCPUs (AMD EPYC).", "r²SCAN response to a field in VASP, 3 runs (100 atoms): 2,431 to 4,236 s each on 16 vCPUs (AMD EPYC).", "r²SCAN+rVV10 force constants in VASP, 3 runs (100 atoms): 690 to 1,059 s each on 16 vCPUs (AMD EPYC).", "r²SCAN+rVV10 elastic constants in VASP, 6 runs (100 atoms): 915 to 3,003 s each on 16 vCPUs (AMD EPYC).", "HSE06 levels in VASP, 4 runs (100 atoms): 250 to 319 s each on 16 vCPUs (AMD EPYC).", "r²SCAN optical spectrum in VASP, 4 runs (100 atoms): 529 to 2,343 s each on 16 vCPUs (AMD EPYC).", "r²SCAN response to a field in VASP, with no result: 110 s on 16 vCPUs (AMD EPYC)."]}